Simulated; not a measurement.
{"formula": "CoTi(SO4)3", "space_group": "Cc", "property": "band gap", "method": {"name": "HSE06, without phonons or spin–orbit coupling", "program": "dft", "known_error": "In our tests on 44 magnetic insulators of 3d metals, HSE06 missed the measured gap, mostly an edge of absorption, by 0.7 eV on average, and was usually too wide."}, "notes": ["Excitations within a partly filled d shell can absorb light far below this gap.", "Coordinates of k are in the reciprocal axes of the conventional cell.", "The remaining notes are on the crystal's structure and ground state.", "r²SCAN+U can choose the wrong magnetic order, or give one to a crystal that really has none.", "With a U, an order of the d orbitals can distort a crystal far more than it really does."], "structure": {"cell": {"a": 14.336, "b": 8.211, "c": 9.217, "beta": 121.42}, "sites": [["Co", "4a", 0, 0.2469, 0], ["Ti", "4a", 0.1959, 0.2499, 0.5853], ["S", "4a", 0.1009, 0.0404, 0.7925], ["S", "4a", 0.2399, 0.3956, 0.2905], ["S", "4a", 0.452, 0.1109, 0.7898], ["O", "4a", 0.0155, 0.06, 0.1607], ["O", "4a", 0.0395, 0.2932, 0.4375], ["O", "4a", 0.0566, 0.1707, 0.8436], ["O", "4a", 0.1673, 0.2804, 0.1617], ["O", "4a", 0.1702, 0.1106, 0.7302], ["O", "4a", 0.1797, 0.0617, 0.4431], ["O", "4a", 0.2076, 0.434, 0.725], ["O", "4a", 0.2263, 0.3896, 0.4417], ["O", "4a", 0.3507, 0.21, 0.7322], ["O", "4a", 0.3526, 0.369, 0.3412], ["O", "4a", 0.439, 0.0476, 0.3439], ["O", "4a", 0.474, 0.1008, 0.6534]], "relaxed_in": "r²SCAN+U (U = 2.3 eV on Co and 1.4 eV on Ti)", "starting_structure": "a guess, made by putting other elements into another crystal's structure, and relaxing or resizing it with learned potentials"}, "values": {"band_gap_eV": 3.0, "gap_type": "indirect, but nearly direct", "valence_top_at": "zone-boundary point k = (0.5, 0.5, 0)", "conduction_bottom_at": "zone-boundary point k = (1, 0, 0)", "least_direct_gap_eV": 3.03, "least_direct_gap_at": "zone-boundary point k = (1, 0, 0)", "sizes_of_the_largest_moments_within_atomic_spheres_μB": {"Co": 2.66}}, "ground_state": {"method": "r²SCAN+U", "program": "dft", "energy_above_hull_meV_per_atom": 0, "band_gap_eV": 2.23, "magnetic_order": "antiferromagnetic"}, "notes_on_the_results": {"notes": ["The remaining notes are on the crystal's structure and ground state.", "The crystal's relaxation began in space group R3c with 34 atoms in the primitive cell, and didn't keep that symmetry."]}, "run_times": {"this_property": ["HSE06 single point with band energies (34 atoms, 16 k-points, bands at 5 k-points, spin-polarised): 3.9 min on 16 vCPUs (AMD EPYC)."]}}